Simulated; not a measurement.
{"formula": "CsTl2ZnCl5", "space_group": "I4/mcm", "property": "band gap", "method": {"name": "HSE06, without phonons or spin–orbit coupling, but for the values that name the coupling", "program": "dft", "known_error": "In our tests on ten halides of Tl or Pb, HSE06 without spin–orbit coupling missed the measured gap by 0.3 eV on average, either way."}, "notes": ["The change that spin–orbit coupling makes to the gap is from HSE06 made self-consistent with it.", "In our tests on five halides of Tl or Pb, HSE06's gap with the coupling was 0.4 to 1.0 eV narrower than the measured one.", "Coordinates of k are in the reciprocal axes of the conventional cell."], "structure": {"cell": {"a": 8.528, "c": 14.292}, "sites": [["Cs", "4a", 0, 0, 0.25], ["Tl", "8h", 0.1614, 0.6614, 0], ["Zn", "4b", 0, 0.5, 0.25], ["Cl", "4c", 0, 0, 0], ["Cl", "16l", 0.1471, 0.6471, 0.3483]], "relaxed_in": "r²SCAN+rVV10", "starting_structure": "a calculated one from the Alexandria database"}, "values": {"band_gap_eV": 4.38, "gap_type": "direct", "valence_top_at": "zone-boundary point k = (0, 0, 1)", "conduction_bottom_at": "zone-boundary point k = (0, 0, 1)", "least_direct_gap_eV": 4.38, "band_gap_with_spin_orbit_eV": 4.11, "least_direct_gap_with_spin_orbit_eV": 4.11}, "ground_state": {"method": "r²SCAN+rVV10", "program": "dft", "energy_above_hull_meV_per_atom": 0, "band_gap_eV": 3.81, "band_gap_with_spin_orbit_eV": 3.54, "magnetic_order": "none"}, "run_times": {"this_property": ["HSE06 single point with band energies (18 atoms, 16 k-points, bands at 2 k-points): 20 s on 16 vCPUs (Intel Xeon).", "HSE06 single point (18 atoms, 2×2×2 k-mesh): 14 s on 16 vCPUs (Intel Xeon).", "HSE06+SOC single point (18 atoms, 2×2×2 k-mesh): 56 s on 16 vCPUs (Intel Xeon).", "Together these used 24 vCPU-minutes."]}}